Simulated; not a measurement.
{"property": "XPS core-level shifts at a defect", "host": "wurtzite GaN", "formula": "GaN", "space_group": "P6_3mc", "defect": "Mg on a site of Ga next to an interstitial Be", "symbol": "Mg_Ga–Be_i(+1)", "charge": 1, "series": ["Core-level shifts of Be in wurtzite GaN", "Core-level shifts of Mg in wurtzite GaN", "Core-level shifts of the host's atoms around a guest on a site of Ga next to an interstitial Be in wurtzite GaN"], "method": "Every value is calculated by DFT, and not measured, in the plane-wave PAW program VASP 6.6.1. The cell has 156 sites, on a lattice from r²SCAN in our DFT code, with one mean-value k-point, a cutoff of 410 eV, a finer grid for the density than usual and the PAW files Be_GW, Ga_d_GW, Mg_GW and N. The start is the lowest state of this charge in an earlier search of many sites, shapes and spins, in r²SCAN and HSE06. Its relaxation is in the meta-GGA r²SCAN, as a closed shell. That state's bonds, charges and core levels are used to choose at most three atoms, within 5.5 Å of the defect. On that structure, r²SCAN, the screened hybrid HSE06 and the GGA PBEsol give each one's binding energy as the difference of two total energies (ΔSCF), without and with a whole core hole. Its electron leaves the cell, the valence electrons relax, and the atoms and the other core electrons are held. The hole has no spin, and there is no spin–orbit coupling. Such an energy holds a constant of the PAW file, so only its shift is given, from a reference in the same supercell. Our own code aligns each cell with the perfect one by its far atoms' core levels, and takes out the potential of a charged defect's images, as Kumagai and Oba's point charges (Phys. Rev. B 89, 195205) in the crystal's calculated static permittivity. Bader charges are from critic2, with the smooth valence density summed in the whole density's basins, so they can differ from all-electron ones. The warm-ups start from neutral atoms' density, which in a charged cell draws a harmless warning from VASP's mixer (BRMIX).", "definitions": "A positive shift is to a higher binding energy. It's that between two peaks of one sample, with one Fermi level, in the limit of few defects. A defect that moves the Fermi level also moves all the peaks together, which isn't counted. A charged defect's own potential is counted, with no screening by free carriers or by a nearby defect of the other sign. The initial-state part is from the Kohn–Sham core level in the ground state, and the screening part is the rest, which is negative where the electrons screen the hole better than at the reference. The final state is the one that an SCF with a closed shell reached, and there are no satellites, widths or intensities. Few atoms lie beside a dilute defect, so a shift doesn't show that its peak could be seen. A small v is a vacancy.", "lab_check": "This method missed its lab check, whose mark was a mean miss of 25%. On 36 shifts of a host's atom with one or two known bonds changed, r²SCAN's mean miss was 0.63 eV, or 56% of the measured shifts' mean size (59% in HSE06 and 52% in PBEsol). Of the 34 that were measured at 0.3 eV or more, it gave 33 the right sign and 1 almost no shift, but it gave the smaller shift of Si–H in silicon the wrong sign. All are lines of O, C, Si, Ge or As, so no metal's line was checked, and none was measured at a lone defect in a bulk crystal. They are of the same bond at a surface, at an interface or in a film, where its strain, screening and charge differ. Our shift was too large in 13 of the 14 where our defect was charged (mostly O–H), and too small in 15 of the 22 where it was neutral. On 6 shifts between two forms of a guest, mostly in heavily doped or implanted samples, r²SCAN's mean miss was 2.55 eV (89%), with every sign right. Most of that miss is from two shifts in SiO₂ between forms of opposite charge, which it made about 2.5 times too large.", "known_error": "In our tests in r²SCAN, a cell about twice as large moved 35 shifts at 16 charged defects by a mean 0.02 eV (1.5% of their mean size) and at most 0.08, and 12 shifts at 6 neutral ones by a mean 0.04 eV (6%) and at most 0.15, at a deep defect in silicon. A cutoff of 600 eV with harder PAW files for the light elements moved 20 shifts by a mean 0.01 eV (0.7%). Like atoms' core levels in the perfect cells differ by up to 0.04 eV, and mostly by under 0.01, so a shift of under 0.1 eV means little. Searching 61 defects again, with three times the random moves, found a lower state at 7 of their 183 stable charges (4%).", "notes": ["For Be 1s, r²SCAN's initial-state shifts are rough, and so are its screening parts. The whole shifts aren't affected.", "In our test on one pair of gas molecules, the frozen core of this PAW file for Mg made the Mg 2p shift 13% larger than all-electron ΔSCF's in PySCF."], "lines": [{"line": "Be 1s", "atom": "Be1", "which": "the defect's own Be", "neighbours_in_r²SCAN": "3 N at 1.66 to 1.71 Å, 1 Mg at 2.26 Å and 4 Ga at 2.26 to 2.60 Å", "Bader_charge_in_r²SCAN_e": 1.67, "against": "the line of Be_Ga(-1) in the same crystal", "shift_eV": {"r²SCAN": 2.13, "HSE06": 2.22, "PBEsol": 2.06}, "agreement_between_methods": "The three methods agree on the sign. They span 0.16 eV, or 7% of their mean size.", "parts_in_r²SCAN_eV": {"screening": 0.0}, "alignment_and_images_included_in_r²SCAN_eV": 0.73, "reference_sites_in_r²SCAN": [{"neighbours": "4 N at 1.82 to 1.83 Å", "Bader_charge_e": 1.71}]}, {"line": "Mg 2p", "atom": "Mg2", "which": "the defect's own Mg", "neighbours_in_r²SCAN": "4 N at 1.95 to 2.11 Å and 1 Be at 2.26 Å", "Bader_charge_in_r²SCAN_e": 1.61, "against": "the line of Mg_Ga(-1) in the same crystal", "shift_eV": {"r²SCAN": 1.29, "HSE06": 1.32, "PBEsol": 1.25}, "agreement_between_methods": "The three methods agree on the sign. They span 0.07 eV, or 5% of their mean size.", "parts_in_r²SCAN_eV": {"initial_state": 1.33, "screening": -0.04}, "alignment_and_images_included_in_r²SCAN_eV": 0.69, "reference_sites_in_r²SCAN": [{"neighbours": "4 N at 2.03 to 2.04 Å", "Bader_charge_e": 1.62}]}, {"line": "N 1s", "atom": "N3", "which": "the N whose bonds the defect changes most, or one of several such, which is on or near a site of its own, 1.7 Å from the nearest part of the defect", "neighbours_in_r²SCAN": "1 Be at 1.66 Å, 3 Ga at 1.99 to 2.06 Å and 1 Mg at 2.11 Å", "Bader_charge_in_r²SCAN_e": -1.93, "against": "the line of N in the perfect crystal", "shift_eV": {"r²SCAN": 0.65, "HSE06": 0.67, "PBEsol": 0.59}, "agreement_between_methods": "The three methods agree on the sign. They span 0.08 eV, or 13% of their mean size.", "parts_in_r²SCAN_eV": {"initial_state": 0.56, "screening": 0.09}, "alignment_and_images_included_in_r²SCAN_eV": 0.34, "reference_sites_in_r²SCAN": [{"neighbours": "4 Ga at 1.95 Å", "Bader_charge_e": -1.61}]}], "structure_in_r²SCAN": {"shape": "One Be lies between the sites, with 3 N at 1.66 to 1.71 Å, 1 Mg at 2.26 Å and 4 Ga at 2.26 to 2.60 Å. One Mg lies on a 4-fold site of Ga, with 4 N at 1.95 to 2.11 Å and 1 Be at 2.26 Å. Those two atoms are 2.26 Å apart.", "largest_force_eV_per_Å": 0.04, "triplet_above_the_closed_shell_at_this_structure_and_k_point_eV": 3.12, "nearest_and_most_shifted_atoms": {"columns": "atom, x, y and z (Å from the defect's middle), Bader charge (e), and initial-state shift (eV; Be 1s, Ga 2p, Mg 2p and N 1s) from its own site in the perfect crystal, or for one of the defect's own atoms from its reference", "rows": ["Mg2 -0.886 0.512 0.485 +1.61 +1.33", "N3 -0.506 -1.405 -0.323 -1.93 +0.56", "N4 0.965 1.141 -0.320 -1.93 +0.56", "N5 2.359 -1.360 -0.306 -1.84 +1.03", "N6 -2.415 1.395 -0.342 -1.74 -0.52", "N7 -0.683 0.399 2.448 -1.74 -0.43", "Ga8 0.907 -2.564 0.461 +1.58 +0.88", "Ga9 2.676 0.500 0.461 +1.58 +0.88", "Ga10 0.926 1.328 -2.319 +1.59 +0.58", "Ga11 -0.691 -1.465 -2.322 +1.59 +0.58", "Ga12 2.526 -1.453 -2.328 +1.60 +0.65", "Ga13 -2.280 1.318 2.990 +1.61 +0.13", "N14 -0.686 0.397 -2.889 -1.61 +0.42", "Ga15 -2.312 3.169 0.345 +1.61 +0.11", "Ga16 -3.904 0.424 0.340 +1.61 +0.11", "Ga17 -2.227 -2.330 0.335 +1.62 +0.67", "Ga18 0.916 3.092 0.341 +1.62 +0.67", "Ga19 4.077 -2.353 0.342 +1.62 +0.74"]}, "references": {"Be_Ga(-1)": "One Be lies on a 4-fold site of Ga, with 4 N at 1.82 to 1.83 Å.", "Mg_Ga(-1)": "One Mg lies on a 4-fold site of Ga, with 4 N at 2.03 to 2.04 Å."}, "primitive_cell_Å": ["3.1839 0.0000 0.0000", "-1.5920 2.7574 0.0000", "0.0000 0.0000 5.1846"], "supercell_matrix": [[3, -1, 1], [-2, -3, 2], [1, -2, -2]], "nearest_image_Å": 12.6}, "run_times": ["r²SCAN relaxation in VASP, with core levels and a triplet's single point, 3 runs (156 to 157 atoms): 1,068 to 1,196 s each on 16 vCPUs (AMD EPYC, Intel Xeon).", "r²SCAN relaxation of the perfect cell in VASP, with core levels (156 atoms): 701 s on 16 vCPUs (AMD EPYC).", "r²SCAN single point in VASP, and its Bader charges in critic2, 4 runs (156 to 157 atoms): 531 to 664 s each on 16 vCPUs (AMD EPYC).", "r²SCAN single points without a core hole and with each, in VASP, from a semilocal warm-up, 4 runs (156 to 157 atoms): 855 to 2,679 s each on 16 vCPUs (AMD EPYC, Intel Xeon).", "HSE06 single point without a core hole, in VASP, from a semilocal warm-up, 4 runs (156 to 157 atoms): 2,170 to 3,269 s each on 16 vCPUs (AMD EPYC, Intel Xeon).", "HSE06 single point with a core hole, in VASP, from a semilocal warm-up, 6 runs (156 to 157 atoms): 1,786 to 4,526 s each on 16 vCPUs (AMD EPYC, Intel Xeon).", "PBEsol single points without a core hole and with each, in VASP, from a semilocal warm-up, 4 runs (156 to 157 atoms): 486 to 1,280 s each on 16 vCPUs (AMD EPYC).", "PBEsol single point without a core hole, in VASP, from a semilocal warm-up (156 atoms): 181 s on 16 vCPUs (Intel Xeon)."]}